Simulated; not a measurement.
{"formula": "SrCu2Ge2", "space_group": "I4/mmm", "property": "orbital make-up of the electronic states", "method": {"name": "r²SCAN, with Löwdin's projections of the states", "program": "our DFT code", "known_error": "In our tests on 61 crystals, our DFT code and VASP agreed within 0.05 eV on a centre and 1 point on a share nine times in ten, but another choice of orbitals often changes a share by 10 to 60% of itself, and typically moves a centre by 0.1 eV, or by 0.3 for an early metal's d and 0.7 for a metal's p."}, "notes": ["Our DFT code projects the states on free atoms' orbitals, made orthogonal by Löwdin's method, and our own script averages over energy, so counts and shares are approximate.", "A shell's centre is the mean energy of the middle 80% of its filled states, over all its element's atoms, and its marks are the means around their 10% and 90% points. Its count includes its share of the bonds, so a formally empty shell has one too.", "Energies are from the Fermi level, and states are counted down to −12 eV, or −17 for Ge 4s and Ge 4p. A shell may have gaps between its marks, so its centre is a mean and needn't be a level. Weight in a distant band can pull a mark far out, and the centre too.", "Densities of states are of both spins, and are converged to about 5%, except beside narrow peaks and in dips. Those at the Fermi level are averaged over about 0.1 eV, so beside a steep edge they take in its tail.", "The rest of the states lies in shells that aren't named, such as most elements' outer s, or in no orbital, as between the atoms. Most metals' empty p shells aren't projected on, so their neighbours' counts and shares take in part of that weight.", "The empty d shell of Sr is projected on for the shares, and not for the counts.", "The d shell of Sr is wide enough to take in part of the neighbours' states, so its weight at the Fermi level can be too high."], "structure": {"cell": {"a": 4.251, "c": 10.199}, "sites": [["Sr", "2a", 0, 0, 0], ["Cu", "4d", 0, 0.5, 0.25], ["Ge", "4e", 0, 0, 0.3729]], "relaxed_in": "r²SCAN", "starting_structure": "a calculated one from the Materials Project"}, "values": {"filled_shells": {"Cu 3d": {"electrons_per_atom": 9.7, "centre_eV": -3.25, "lower_mark_eV": -4.1, "upper_mark_eV": -2.2}, "Ge 4s": {"electrons_per_atom": 1.6, "centre_eV": -8.65, "lower_mark_eV": -10.3, "upper_mark_eV": -3.0}, "Ge 4p": {"electrons_per_atom": 3.5, "centre_eV": -2.81, "lower_mark_eV": -5.6, "upper_mark_eV": -0.6}}, "states_at_the_fermi_level_per_eV_per_atom": 0.31, "mean_states_per_eV_per_atom_in_ranges_from_the_fermi_level": {"−1.5 to 0 eV": 0.49, "−0.3 to 0 eV": 0.33, "0 to 0.3 eV": 0.3, "0 to 1.5 eV": 0.23}, "shares_at_the_fermi_level_percent": {"Ge 4p": 52, "Sr 4d": 18, "Cu 3d": 17, "Ge 4s": 5, "the rest": 8}, "states_at_the_fermi_level_per_eV_per_atom_of_its_element": {"Sr 4d": 0.28, "Cu 3d": 0.13, "Ge 4s": 0.037, "Ge 4p": 0.4}}, "ground_state": {"method": "r²SCAN", "program": "our DFT code", "energy_above_hull_meV_per_atom": 0, "magnetic_order": "none"}, "notes_on_the_results": {"notes": ["Within 1.5 eV of the Fermi level the density of states, per eV and atom and averaged over about 0.1 eV, is highest (0.59) at −1.10 eV. It stays above half of that from −2.28 to +0.38 eV. Within 1.5 eV of the Fermi level it is lowest (0.11) at +1.45 eV."]}, "run_times": {"this_property": ["Our DFT code, r²SCAN single point with density of states, 2 runs (5 atoms, 9×9×9 k-mesh, 17×17×17 k-mesh for the density of states): 23 to 39 s each on 4 vCPUs (AMD EPYC).", "Of these, the runs added for the analysis of the shells used 92 vCPU-seconds.", "Of these, the runs added for the analysis of the Fermi level used 2.6 vCPU-minutes."]}}